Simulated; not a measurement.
{"formula": "Ca2NiAs2", "space_group": "C2/m", "property": "electric field gradients and quadrupole couplings", "method": {"name": "r²SCAN", "program": "our DFT code", "known_error": "In our tests on 74 crystals, 83 quadrupole couplings of various elements lay typically 10% from the measured ones, and within 25% four times in five, though small ones can be far off."}, "notes": ["The gradients are for atoms at rest. Vzz is the tensor's principal value of largest size. A coupling is the size of eQVzz/h, for the isotope's tabulated quadrupole moment Q (Stone, IAEA, INDC(NDS)-0833, 2021). A site's number counts its element's sites in the structure's order.", "The gradient at Ni is less sure than the known error says. In our repeats of gradients over 0.3 × 10²¹ V/m² that passed our other checks, our DFT code's and VASP's sizes differed by over a quarter at 17 of 48 sites of Ni and 12 of 44 of Ir, against 4% of all others."], "caution": "Some of these results are doubtful; see the notes after them.", "structure": {"cell": {"a": 10.926, "b": 3.968, "c": 10.607, "beta": 110.46}, "sites": [["Ca", "4i", 0.0857, 0, 0.4], ["Ca", "4i", 0.308, 0, 0.8599], ["Ni", "4i", 0.4241, 0, 0.183], ["As", "4i", 0.046, 0, 0.9058], ["As", "4i", 0.3433, 0, 0.355]], "relaxed_in": "r²SCAN", "starting_structure": "a calculated one from the Alexandria database"}, "values": {"sites": {"Ca1": {"Vzz_1e21_V_per_m2": -1.49, "asymmetry": 0.21, "isotope": "43Ca", "quadrupole_coupling_size_MHz": 1.47, "highest_NQR_line_MHz": 0.313}, "Ca2": {"Vzz_1e21_V_per_m2": -0.79, "asymmetry": 0.95, "isotope": "43Ca", "quadrupole_coupling_size_MHz": 0.782, "highest_NQR_line_MHz": 0.151}, "Ni": {"Vzz_1e21_V_per_m2": -2.22, "asymmetry": 0.26, "isotope": "61Ni", "quadrupole_coupling_size_MHz": 8.71, "highest_NQR_line_MHz": 4.4}, "As1": {"Vzz_1e21_V_per_m2": 17.7, "asymmetry": 0.17, "Vzz_axis": "towards a neighbouring As", "isotope": "75As", "quadrupole_coupling_size_MHz": 133, "highest_NQR_line_MHz": 66.8}, "As2": {"Vzz_1e21_V_per_m2": 6.46, "asymmetry": 0.38, "Vzz_axis": "along b", "isotope": "75As", "quadrupole_coupling_size_MHz": 48.6, "highest_NQR_line_MHz": 24.8}}}, "ground_state": {"method": "r²SCAN", "program": "our DFT code", "energy_above_hull_meV_per_atom": 50, "magnetic_order": "none"}, "notes_on_the_results": {"notes": ["By Löwdin's projections, As1's p orbital along the axis of Vzz holds 1.08 electrons, and the two across it 1.41 each on average; As2's p orbital along the axis of Vzz holds 1.34 electrons, and the two across it 1.42 each on average. These counts move charge from anions to cations, so they compare only between sites with like neighbours, and to about 0.03 electron. In our tests such counts followed large changes of a gradient, but not always those of about 10%.", "At Ca1, Ca2 and Ni, a coarser mesh of k-points may change the gradient by up to a quarter, or by 0.04 × 10²¹ V/m² where it is small.", "Where the asymmetry is near 1, Vzz's sign and axis say little."]}, "run_times": {"this_property": ["Our DFT code, r²SCAN single point with electric field gradients, 2 runs (10 atoms): 26 s (972 k-points) and 48 s (2,100 k-points) on 16 vCPUs (AMD EPYC).", "Our DFT code, r²SCAN single point (10 atoms, 432 k-points): 19 s on 16 vCPUs (AMD EPYC).", "Together these used 25 vCPU-minutes."]}}